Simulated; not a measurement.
{"formula": "K2TlRh3F12", "space_group": "R-3m", "property": "effective masses", "method": {"name": "r²SCAN without spin–orbit coupling or phonons, as the bare bands' conductivity masses, averaged over each edge's carriers at 300 K", "program": "The DFT code and BoltzTraP2 26.3.1"}, "notes": ["A carrier's mass is the harmonic mean over directions.", "The distance to the next band is the least at one k-point, among the states within 0.1 eV of the edge.", "Spin–orbit coupling on its heavy atoms can change the masses markedly.", "Values are capped at 50 mₑ. A heavier mass is only rough, and the interpolation's noise can make it far too light.", "Coordinates of k are in the reciprocal axes of the conventional cell.", "The remaining notes are on the crystal's structure and ground state.", "In our tests on compounds of Rh, Ir, Pd, Pt or Au with oxygen or a halogen, the gap in r²SCAN was typically 30 to 50% narrower than HSE06's, which may itself be too wide."], "caution": "Some of these results are doubtful; see the notes after them.", "values": {"electron_mass_mₑ": 6.2, "electron_masses_by_direction_mₑ": {"in the ab plane": 4.1, "along c": "over 50"}, "electron_density_of_states_mass_mₑ": 15, "effective_density_of_conduction_states_at_300_K_per_cm3": 1.5e+21, "conduction_bottom_at": "Γ", "distance_to_the_next_conduction_band_eV": 0.0, "hole_mass_mₑ": 8.3, "hole_masses_by_direction_mₑ": {"in the ab plane": 17, "along c": 4.1}, "hole_density_of_states_mass_mₑ": 13, "effective_density_of_valence_states_at_300_K_per_cm3": 1.2e+21, "valence_top_at": "Γ", "distance_to_the_next_valence_band_eV": 0.13}, "structure": {"cell": {"a": 7.325, "c": 18.51}, "sites": [["K", "6c", 0, 0, 0.3735], ["Tl", "3a", 0, 0, 0], ["Rh", "9d", 0.5, 0, 0.5], ["F", "18h", 0.1367, 0.8633, 0.1449], ["F", "18h", 0.1366, 0.8634, 0.7295]], "relaxed_in": "r²SCAN", "starting_structure": "a calculated one from the Alexandria database"}, "ground_state": {"method": "r²SCAN", "program": "dft", "energy_above_hull_meV_per_atom": 30, "magnetic_order": "none"}, "notes_on_the_results": {"notes": ["Electrons, whose edge lies at Γ: 4.12 mₑ in the ab plane and 920 along c, with a harmonic mean of 6.17. Their density-of-states mass, with all bands and valleys, is 15.0 mₑ. Two bands meet at the edge, to within 5 meV.", "HSE06 puts the valence top at zone-boundary point k = (0.5, 0, 0.5), so the holes' masses may differ from these.", "The gap of these bands, 1.37 eV, is well under HSE06's with spin–orbit coupling, 2.76, but HSE06 can overstate the gaps of such compounds, so either may be the nearer."], "on_the_method": {"known_error": "We have no test on bands as narrow as its electrons' and holes', whose masses depend strongly on the functional, and whose real carriers often hop as small polarons."}}, "run_times": {"this_property": ["r²SCAN single point with band energies, 3 runs (18 atoms, 50 k-points): from 7 s (bands at 1 k-point) to 14 s (bands at 7 k-points) on 4 vCPUs (Intel Xeon), summing to 32 s.", "r²SCAN single point with band energies, 3 runs (18 atoms, 50 k-points): from 13 s (bands at 189 k-points) to 46 s (bands at 320 k-points) on 16 vCPUs, summing to 1.7 min.", "BoltzTraP2, band interpolation and Boltzmann transport (18 atoms, 8 bands, 196 irreducible k-points): 6 s on 4 vCPUs (AMD EPYC).", "Together these used 29 vCPU-minutes."]}}